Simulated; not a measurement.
{"material": "amorphous SiO₂/largely crystalline HfO₂ with an oxide layer of 75% Ho and 25% Ba", "family": "dipole layers between amorphous silica and largely crystalline hafnia", "design": {"dopant": "Ba", "codopant": "Ho", "share": 75}, "added_cations_1e14_per_cm2": {"Ba": 1.81, "Ho": 5.44}, "method": "Learned potentials made this structure. NEP89 quenched the two films, and PET-MAD relaxed them, and then, with every mass set to 25 u, melted the middle of the stack at 5000 K, held it at 3200 K for 4.5 ps, cooled it to 1400 K in 9 ps and then to 100 K, and relaxed it. r²SCAN in our DFT code at 500 eV (PAW, Γ point, dipole correction) then relaxed it for up to 12 steps, towards 0.12 eV/Å. Atoms tagged 0 stayed where the potentials put them, and those tagged 2 moved as one body. The undoped stacks' and crystalline oxides' values were calculated beforehand in our DFT code, with the same PAW files. A threshold shift is the vacuum step of a blank, which is the same stack with a layer of HfO₂, less this stack's. The learned potential is poor for open 4f shells, so it melted Y in place of Ho, and only the DFT relaxation tells the two apart. There Ho is trivalent, with its 4f electrons held in the core, so their levels are left out of the gap.", "check_against_measurements": "This method missed its check: for six elements, differences between mean shifts were 0.32 V off, where 0.25 was allowed and predicting no change gives 0.44. That supports a large change's direction, and not its size. The other quantities are unchecked. No measured shift was compared for Ba. No measured shift was compared for Ho.", "limits": "There is no silicon channel, gate metal or fixed charge, and the layer was put at the interface by hand. The potentials have no explicit long-range electrostatics. PET-MAD's energies favour large dipoles more than r²SCAN's do, so it probably exaggerates differences between layers. The slab's free faces can set its gap. The melt's height is fixed by an assumed volume for each oxide, which the added thickness mostly repeats.", "note": "This is one small glass. Its step scatters from glass to glass by 0.6 to 1.2 V, depending on the layer, so only the mean of many is a prediction. A state's shares are as our DFT code divides it among the atoms, and another division would give other shares.", "caution": "Some of these results are doubtful; see the notes after them.", "zero_of_the_shifts": "The blank only adds HfO₂ to HfO₂, which should shift nothing, yet its vacuum step lies 0.26 ± 0.05 V from that of the stack with no layer, for an unknown cause. So the zero of these shifts is unsure by about that much, and those from the blank were mostly more negative than the measured ones.", "threshold_shift_of_all_cells_V": {"mean": -0.553, "standard_error": 0.078, "cells": 128, "mean_from_the_stack_with_no_layer": -0.289}, "r2SCAN": {"vacuum_step_hafnia_less_silica_eV": 0.89, "slab_gap_eV": 2.986, "highest_filled_state_shares": {"O": 0.94, "Si": 0.0, "Hf": 0.06, "Ba": 0.0, "Ho": 0.0}, "lowest_empty_state_shares": {"O": 0.67, "Si": 0.27, "Hf": 0.0, "Ba": 0.06, "Ho": 0.01}, "threshold_shift_V": -1.98, "largest_force_left_eV_per_angstrom": 0.05, "dopants": {"Ba": {"effective_coordination_number": 5.29, "oxygen_bond_angstrom": 2.682, "share_of_its_oxygens_on_Si": 0.83, "share_of_its_oxygens_on_Hf": 0.17}, "Ho": {"effective_coordination_number": 4.91, "oxygen_bond_angstrom": 2.221, "share_of_its_oxygens_on_Si": 0.35, "share_of_its_oxygens_on_Hf": 0.65}}, "Si_O_Si_bridges": 43, "oxygens_on_one_Si": 10, "O_O_bonds": 0}, "structure_from_the_learned_potentials": {"cell_angstrom": [10.5, 10.5, 29.0], "elements": "O O O Si O O Si Si O O O O O O Si O O Si Si O O O Si O O Si Si Si Si O O O Si Si O O O O O O O O O Si O Si O O O O O O Si Si Si O Si O Si O Si O O Si O Si Si O O O O O O O Hf Hf O O O Hf O O O Hf O Hf Hf O O O O Hf O Hf O O Hf O Hf O Hf O O Hf O Hf O O O O O O Hf O O O O Hf Hf Hf O O O O O Hf O Hf O O O Hf Hf Hf O O Hf O Hf O O O O O O O O O Ba Ba Ho O Ho Ho Ho O Ho O O O Ho O O", "tags": "0101010001001100011110011111000000101000011100110011001110000000111100112121111221111222211111112111122221221222211122112221111212112112212211211111111111111111111", "positions_angstrom": [[1.491, 1.993, 8.647], [2.729, 3.876, 10.367], [9.067, 2.102, 5.141], [5.2, 8.67, 11.729], [9.126, 8.83, 7.298], [0.973, 8.271, 11.697], [10.117, 4.784, 8.023], [3.852, 3.66, 6.31], [1.049, 8.034, 7.365], [0.445, 10.348, 13.529], [8.272, 7.332, 5.298], [5.706, 0.946, 7.868], [7.006, 2.19, 9.593], [0.3, 10.215, 8.621], [5.2, 6.271, 6.924], [8.322, 10.027, 5.103], [3.523, 3.583, 7.87], [0.938, 0.749, 9.673], [0.166, 8.906, 14.123], [9.716, 7.855, 13.205], [8.712, 9.127, 11.499], [2.605, 4.09, 5.398], [10.39, 8.672, 8.301], [2.17, 10.384, 10.402], [9.12, 6.366, 11.342], [7.365, 2.584, 11.127], [7.622, 10.231, 11.233], [9.602, 4.813, 11.091], [1.323, 4.971, 5.772], [8.034, 4.657, 5.495], [4.728, 7.453, 5.918], [4.507, 6.543, 8.372], [7.152, 0.854, 8.619], [3.943, 8.838, 6.214], [2.687, 7.764, 9.959], [4.949, 4.838, 6.22], [10.278, 4.746, 9.595], [9.481, 3.463, 7.318], [6.614, 1.457, 5.422], [8.233, 0.871, 7.4], [0.058, 4.29, 5.032], [7.426, 10.157, 9.616], [4.736, 4.695, 13.738], [3.973, 7.945, 9.028], [1.112, 4.947, 7.4], [1.286, 8.006, 5.753], [0.045, 1.422, 10.767], [6.149, 3.148, 12.067], [4.82, 10.1, 5.788], [6.773, 6.34, 7.186], [8.215, 3.953, 10.924], [10.065, 7.922, 9.677], [9.26, 3.594, 5.701], [5.319, 1.043, 6.278], [2.463, 3.222, 9.006], [6.379, 5.765, 16.635], [6.117, 3.884, 13.606], [9.29, 6.03, 7.383], [9.034, 8.709, 5.674], [0.013, 8.662, 5.024], [8.076, 6.075, 6.302], [2.578, 8.879, 5.364], [1.52, 6.485, 5.275], [8.101, 0.973, 5.777], [3.617, 8.931, 12.081], [2.304, 8.919, 11.083], [9.845, 7.92, 11.398], [1.502, 8.087, 14.595], [3.565, 8.89, 7.793], [4.25, 2.17, 5.882], [5.185, 8.314, 10.069], [8.02, 1.244, 11.788], [6.85, 5.192, 23.269], [1.655, 3.57, 19.699], [4.137, 5.429, 23.369], [4.42, 10.453, 19.489], [2.048, 5.112, 15.391], [4.371, 0.227, 15.452], [9.133, 6.127, 15.466], [4.254, 1.526, 23.408], [8.161, 0.077, 23.411], [7.925, 8.512, 18.21], [4.489, 4.485, 18.255], [7.785, 1.735, 18.966], [1.888, 2.758, 13.847], [6.919, 7.119, 22.583], [1.355, 3.385, 21.8], [5.216, 7.142, 23.802], [10.435, 3.309, 23.388], [6.31, 6.781, 19.156], [1.524, 8.563, 17.303], [10.429, 4.763, 18.977], [6.974, 8.535, 15.8], [1.306, 3.197, 15.694], [8.279, 1.215, 21.035], [10.26, 7.231, 20.022], [9.512, 8.899, 23.204], [2.459, 7.06, 20.517], [5.915, 7.734, 17.336], [9.698, 9.028, 15.463], [0.54, 1.322, 19.086], [7.978, 7.877, 23.976], [8.264, 6.002, 21.438], [9.128, 4.928, 22.963], [5.645, 1.775, 21.976], [3.218, 2.863, 18.378], [2.668, 1.935, 22.327], [4.848, 5.216, 21.554], [9.365, 0.471, 18.194], [2.283, 4.841, 22.806], [2.932, 10.318, 23.568], [8.437, 8.832, 21.494], [6.339, 3.697, 21.821], [6.866, 3.439, 19.97], [3.497, 9.707, 21.183], [8.568, 5.558, 18.744], [10.211, 6.588, 23.449], [4.127, 8.756, 23.038], [6.481, 4.838, 18.502], [8.407, 9.767, 16.798], [4.585, 3.476, 23.883], [5.445, 10.336, 23.529], [7.972, 3.116, 22.867], [2.769, 1.228, 19.583], [0.948, 9.948, 19.869], [8.324, 7.327, 19.806], [3.598, 2.973, 16.306], [9.339, 1.621, 22.745], [7.309, 3.225, 17.494], [0.16, 0.171, 23.356], [4.285, 7.29, 16.156], [5.348, 1.627, 16.228], [6.781, 10.436, 21.903], [1.395, 8.009, 19.219], [1.501, 2.023, 17.412], [2.831, 7.169, 23.264], [1.641, 0.039, 21.835], [6.354, 0.249, 19.837], [1.247, 6.646, 22.057], [5.752, 8.59, 21.635], [0.368, 1.625, 21.228], [0.017, 4.902, 21.307], [0.789, 8.615, 22.172], [1.197, 6.137, 18.24], [7.048, 0.704, 16.975], [9.579, 2.804, 19.173], [6.16, 9.969, 11.896], [4.814, 1.614, 18.213], [6.132, 5.681, 10.714], [2.332, 5.072, 12.709], [0.167, 1.908, 12.938], [9.956, 2.682, 14.925], [7.793, 7.127, 14.247], [8.492, 4.06, 15.771], [3.097, 9.061, 15.954], [10.452, 4.307, 16.966], [4.244, 5.115, 15.948], [5.905, 7.437, 12.462], [7.375, 4.91, 13.702], [6.311, 2.824, 14.817], [0.619, 6.612, 16.209], [4.485, 9.105, 18.06], [10.496, 4.173, 12.202]]}, "structure_after_r2SCAN": {"cell_angstrom": [10.5, 10.5, 29.0], "elements": "O O O Si O O Si Si O O O O O O Si O O Si Si O O O Si O O Si Si Si Si O O O Si Si O O O O O O O O O Si O Si O O O O O O Si Si Si O Si O Si O Si O O Si O Si Si O O O O O O O Hf Hf O O O Hf O O O Hf O Hf Hf O O O O Hf O Hf O O Hf O Hf O Hf O O Hf O Hf O O O O O O Hf O O O O Hf Hf Hf O O O O O Hf O Hf O O O Hf Hf Hf O O Hf O Hf O O O O O O O O O Ba Ba Ho O Ho Ho Ho O Ho O O O Ho O O", "tags": "0101010001001100011110011111000000101000011100110011001110000000111100112121111221111222211111112111122221221222211122112221111212112112212211211111111111111111111", "positions_angstrom": [[1.491, 1.993, 8.647], [2.779, 3.833, 10.382], [9.067, 2.102, 5.141], [5.138, 8.66, 11.749], [9.126, 8.83, 7.298], [0.913, 8.247, 11.651], [10.117, 4.784, 8.023], [3.852, 3.66, 6.31], [1.049, 8.034, 7.365], [0.299, 10.202, 13.514], [8.272, 7.332, 5.298], [5.706, 0.946, 7.868], [7.013, 2.18, 9.566], [0.311, 10.215, 8.574], [5.2, 6.271, 6.924], [8.322, 10.027, 5.103], [3.523, 3.583, 7.87], [0.909, 0.744, 9.655], [0.094, 8.741, 14.103], [9.67, 7.701, 13.138], [8.622, 9.039, 11.486], [2.605, 4.09, 5.398], [10.39, 8.672, 8.301], [2.122, 10.378, 10.401], [9.064, 6.298, 11.256], [7.342, 2.531, 11.112], [7.569, 10.178, 11.221], [9.573, 4.747, 11.08], [1.323, 4.971, 5.772], [8.034, 4.657, 5.495], [4.728, 7.453, 5.918], [4.507, 6.543, 8.372], [7.152, 0.854, 8.619], [3.943, 8.838, 6.214], [2.641, 7.767, 9.926], [4.949, 4.838, 6.22], [10.269, 4.703, 9.588], [9.481, 3.463, 7.318], [6.614, 1.457, 5.422], [8.233, 0.871, 7.4], [0.058, 4.29, 5.032], [7.398, 10.134, 9.596], [4.639, 4.522, 13.705], [3.954, 7.936, 9.036], [1.112, 4.947, 7.4], [1.286, 8.006, 5.753], [-0.038, 1.401, 10.703], [6.092, 3.054, 12.01], [4.82, 10.1, 5.788], [6.773, 6.34, 7.186], [8.187, 3.897, 10.908], [10.019, 7.914, 9.653], [9.26, 3.594, 5.701], [5.319, 1.043, 6.278], [2.497, 3.182, 9.028], [6.274, 5.437, 16.566], [6.034, 3.745, 13.57], [9.29, 6.03, 7.383], [9.034, 8.709, 5.674], [0.013, 8.662, 5.024], [8.076, 6.075, 6.302], [2.578, 8.879, 5.364], [1.52, 6.485, 5.275], [8.101, 0.973, 5.777], [3.553, 8.918, 12.073], [2.249, 8.901, 11.072], [9.789, 7.857, 11.386], [1.427, 7.909, 14.545], [3.565, 8.89, 7.793], [4.25, 2.17, 5.882], [5.142, 8.303, 10.089], [7.994, 1.186, 11.766], [6.715, 4.812, 23.181], [1.515, 3.203, 19.594], [4.003, 5.049, 23.281], [4.28, 10.127, 19.382], [1.956, 4.859, 15.354], [4.324, -0.06, 15.376], [9.072, 5.914, 15.435], [4.12, 1.146, 23.32], [8.027, -0.303, 23.323], [7.799, 8.171, 18.133], [4.361, 4.158, 18.146], [7.664, 1.41, 18.898], [1.763, 2.55, 13.771], [6.784, 6.739, 22.494], [1.221, 3.005, 21.712], [5.081, 6.762, 23.714], [10.301, 2.929, 23.3], [6.177, 6.446, 19.08], [1.462, 8.231, 17.233], [10.302, 4.459, 18.93], [6.866, 8.233, 15.732], [1.165, 2.952, 15.636], [8.151, 0.852, 20.937], [10.125, 6.846, 19.892], [9.377, 8.519, 23.116], [2.328, 6.685, 20.435], [5.818, 7.4, 17.267], [9.58, 8.776, 15.401], [0.42, 0.996, 19.005], [7.843, 7.497, 23.887], [8.13, 5.622, 21.35], [8.993, 4.548, 22.874], [5.51, 1.395, 21.887], [3.08, 2.536, 18.266], [2.534, 1.555, 22.239], [4.713, 4.836, 21.466], [9.242, 0.135, 18.131], [2.149, 4.461, 22.718], [2.798, 9.938, 23.48], [8.302, 8.452, 21.406], [6.205, 3.317, 21.732], [6.712, 3.076, 19.875], [3.366, 9.363, 21.065], [8.422, 5.198, 18.652], [10.076, 6.208, 23.36], [3.992, 8.375, 22.95], [6.355, 4.498, 18.438], [8.279, 9.467, 16.755], [4.45, 3.096, 23.795], [5.311, 9.956, 23.44], [7.838, 2.736, 22.779], [2.625, 0.882, 19.44], [0.814, 9.598, 19.774], [8.185, 6.982, 19.735], [3.461, 2.679, 16.202], [9.204, 1.24, 22.657], [7.177, 2.907, 17.401], [0.025, -0.209, 23.268], [4.18, 6.973, 16.075], [5.263, 1.37, 16.143], [6.647, 10.056, 21.815], [1.283, 7.662, 19.152], [1.351, 1.715, 17.296], [2.696, 6.789, 23.176], [1.506, -0.341, 21.747], [6.205, -0.094, 19.739], [1.113, 6.266, 21.969], [5.618, 8.21, 21.547], [0.236, 1.256, 21.133], [-0.112, 4.53, 21.201], [0.655, 8.235, 22.083], [1.091, 5.805, 18.15], [6.929, 0.395, 16.888], [9.452, 2.484, 19.082], [6.094, 9.968, 11.87], [4.685, 1.301, 18.103], [6.177, 5.666, 10.822], [2.265, 4.927, 12.753], [0.047, 1.755, 12.906], [9.797, 2.518, 14.811], [7.781, 6.953, 14.228], [8.382, 3.872, 15.776], [3.06, 8.763, 15.924], [10.326, 4.027, 16.884], [4.148, 4.811, 15.92], [5.84, 7.433, 12.487], [7.262, 4.81, 13.615], [6.225, 2.658, 14.75], [0.566, 6.352, 16.15], [4.388, 8.785, 17.947], [10.445, 4.086, 12.189]]}, "notes_on_the_results": {"known_limit": "Where our DFT code holds a lanthanide's 4f shell in the core, it uses pslibrary's PAW files with an added f projector. That projector was set by agreement with VASP, so a repeat in VASP isn't wholly independent. "}, "run_times": ["melt and quench of 2 cells with the learned potential PET-MAD, 64 runs (163 atoms): 2,783 to 5,676 s each on 4 vCPUs (AMD EPYC, Intel Xeon).", "r²SCAN relaxation in our DFT code, 128 runs (163 atoms): 131 to 1,271 s each on 16 vCPUs (AMD EPYC, Intel Xeon).", "HSE06 single point in our DFT code, 4 runs (163 atoms): 660 to 1,453 s each on 16 vCPUs (Intel Xeon)."]}